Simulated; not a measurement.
{"formula": "EuSnTeO6", "space_group": "P312", "property": "band gap", "method": {"name": "HSE06, without phonons or spin–orbit coupling", "program": "our DFT code", "known_error": "In our tests on three rock-salt chalcogenides of divalent europium, HSE06's gap was 1 to 1.5 eV narrower than the measured one, and we have no test on its other compounds."}, "notes": ["Whether the gap is direct is judged in the zone of the magnetic cell, which is twice as large as the crystal's primitive cell and folds its bands.", "With divalent europium this gap depends on the code: VASP's is usually about 0.3 eV narrower than our DFT code's.", "HSE06 with spin–orbit coupling isn't set up here for magnets.", "Spin–orbit coupling, which is left out, may change this gap.", "The remaining notes are on the crystal's structure and ground state.", "r²SCAN can make the volume of a compound of divalent Eu 5% too small.", "r²SCAN can choose the wrong magnetic order in a metal."], "caution": "The crystal's structure or ground state is in some doubt; see the notes after the results.", "structure": {"cell": {"a": 5.349, "c": 5.229}, "sites": [["Eu", "1a", 0, 0, 0], ["Sn", "1d", "1/3", "2/3", 0.5], ["Te", "1f", "2/3", "1/3", 0.5], ["O", "6l", 0.3803, 0.0163, 0.7109]], "relaxed_in": "r²SCAN", "starting_structure": "a calculated one from the Alexandria database"}, "values": {"band_gap_eV": 0.2, "gap_type": "direct", "least_direct_gap_eV": 0.2, "band_gap_with_spin_orbit_eV": null}, "ground_state": {"method": "r²SCAN", "program": "our DFT code", "energy_above_hull_meV_per_atom": 55, "band_gap_eV": 0.0, "band_gap_with_spin_orbit_eV": 0.0, "magnetic_order": "antiferromagnetic", "kind_of_order_is_decided_in_this_method": false}, "notes_on_the_results": {"notes": ["The remaining notes are on the crystal's structure and ground state.", "The magnetic order is undecided, since the lowest states are too close to rank with confidence.", "r²SCAN puts europium's filled 4f states too high, which often closes a gap. In that functional the crystal's electrons nearly fill whole bands, so the real one may well be a semiconductor.", "Spin–orbit coupling takes the ground state's density of states at the Fermi level from 0.34 to 0.72 per eV per atom. So large a change may come from a sharp peak, and is then unreliable."]}, "run_times": {"this_property": ["Our DFT code, HSE06 single point with band energies, 3 runs (18 atoms, 60 k-points, spin-polarised): from 1.7 min (bands at 5 k-points) to 2.1 min (bands at 11 k-points) on 16 vCPUs (AMD EPYC), summing to 5.8 min.", "Our DFT code, PBEsol+U single point, 2 runs (18 atoms, 12 k-points, spin-polarised): 8 to 9 s each on 4 vCPUs (Intel Xeon).", "Our DFT code, PBEsol+U search for the lowest filling of the orbitals (18 atoms, 12 k-points, spin-polarised, light settings): 2.0 min on 4 vCPUs (Intel Xeon).", "Together these used 1.7 vCPU-hours."]}}